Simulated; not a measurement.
{"formula": "Ca5Ta4O15", "space_group": "P-3m1", "property": "Seebeck coefficient against doping and temperature", "of": {"carriers": "electrons"}, "method": {"name": "Boltzmann equation at a constant relaxation time, on r²SCAN's bands with spin–orbit coupling", "program": "The DFT code and BoltzTraP2 26.3.1", "known_error": "In our only tests with gaps over 1 eV in r²SCAN, on three oxides and TiCoSb, whose gaps reach 2.2 eV, it fell short of all 14 measured coefficients, typically by a third. Our checks add no k-points between the lines that a note describes, so a value can occasionally be off by several times what they show, above all where many bands cross near an edge, as in a supercell."}, "notes": ["Each mass is that of one parabolic band with as many electrons and the same conductivity or Seebeck coefficient.", "While one sign of carrier conducts, the coefficient depends on how the relaxation time changes with energy, and not on its length. The second set of values has scattering in proportion to the density of states, which in doped crystals missed measurements by more, nearly always falling short, and sometimes had the wrong sign.", "Doping only moves the Fermi level in the static crystal's bands, which is crude at 10²¹ per cm³. Phonon drag and polarons are left out, and whether the crystal can be so doped or so heated isn't calculated.", "The remaining notes are on the crystal's structure and ground state.", "In a wide-gap oxide of Ti, V, Nb, Ta, Mo or W, the gap in r²SCAN is typically 0 to 15% below the measured edge of absorption, by our tests.", "With spin–orbit coupling a gap in r²SCAN is usually too narrow, so it needn't be nearer the real one than the gap without."], "caution": "Some of these results are doubtful; see the notes after them.", "structure": {"cell": {"a": 5.575, "c": 11.34}, "sites": [["Ca", "1a", 0, 0, 0], ["Ca", "2d", "1/3", "2/3", 0.2385], ["Ca", "2d", "1/3", "2/3", 0.5463], ["Ta", "2c", 0, 0, 0.319], ["Ta", "2d", "1/3", "2/3", 0.8951], ["O", "3e", 0.5, 0, 0], ["O", "6i", 0.1625, 0.8375, 0.8058], ["O", "6i", 0.1723, 0.8277, 0.3941]], "relaxed_in": "r²SCAN", "starting_structure": "a calculated one from the Materials Project"}, "values": {"net_doping_per_cm3": [1e+18, 1e+19, 1e+20, 1e+21], "seebeck_coefficient_microvolt_per_K": {"300 K": [-521, -328, -167, -69], "600 K": [-663, -466, -279, -124], "900 K": [-731, -533, -338, -160]}, "seebeck_coefficient_with_scattering_by_density_of_states_microvolt_per_K": {"300 K": [-432, -238, -78, -39], "600 K": [-561, -364, -184, -76], "900 K": [-644, -447, -258, -118]}, "seebeck_coefficient_by_axis_microvolt_per_K": {"a": {"300 K": [-526, -333, -172, -69], "600 K": [-666, -469, -281, -124], "900 K": [-732, -534, -340, -160]}, "c": {"300 K": [-446, -248, -57, -126], "600 K": [-560, -363, -181, -128], "900 K": [-652, -455, -268, -132]}}, "conductivity_over_relaxation_time_1e18_per_ohm_m_s": {"300 K": [0.023, 0.22, 1.9, 16], "600 K": [0.017, 0.17, 1.7, 15], "900 K": [0.016, 0.16, 1.6, 15]}, "conductivity_over_relaxation_time_by_axis_1e18_per_ohm_m_s": {"a": {"300 K": [0.032, 0.31, 2.7, 23], "600 K": [0.025, 0.25, 2.4, 23], "900 K": [0.023, 0.23, 2.3, 22]}, "c": {"300 K": [0.0043, 0.041, 0.22, 0.48], "600 K": [0.0015, 0.015, 0.11, 0.57], "900 K": [0.0009, 0.0089, 0.081, 0.54]}}, "fermi_level_above_the_conduction_band_bottom_eV": {"300 K": [-0.09, -0.03, 0.05, 0.19], "600 K": [-0.25, -0.13, -0.01, 0.17], "900 K": [-0.44, -0.27, -0.08, 0.15]}, "conductivity_mass_in_electron_masses": {"300 K": [1.2, 1.3, 1.5, 1.8], "600 K": [1.6, 1.6, 1.7, 1.9], "900 K": [1.8, 1.8, 1.8, 1.9]}, "seebeck_mass_in_electron_masses": {"300 K": [1.2, 1.3, 1.5, 2.4], "600 K": [1.9, 1.9, 2.0, 2.3], "900 K": [2.1, 2.1, 2.1, 2.2]}, "highest_power_factor_over_relaxation_time_1e10_W_per_m_K2_s": {"300 K": 8.1, "600 K": 23, "900 K": 38}, "doping_at_that_power_factor_per_cm3": {"300 K": 6e+20, "600 K": 9e+20, "900 K": 1e+21}, "seebeck_coefficient_at_that_power_factor_microvolt_per_K": {"300 K": -94, "600 K": -128, "900 K": -160}, "with_a_coefficient_of_at_least_100_microvolt_per_K": {"highest_power_factor_over_relaxation_time_1e10_W_per_m_K2_s": {"300 K": 8.0}, "doping_at_that_power_factor_per_cm3": {"300 K": 5e+20}, "seebeck_coefficient_at_that_power_factor_microvolt_per_K": {"300 K": -101}}, "gap_of_these_bands_eV": 3.48}, "ground_state": {"method": "r²SCAN", "program": "dft", "energy_above_hull_meV_per_atom": 90, "magnetic_order": "none"}, "notes_on_the_results": {"notes": ["The bands have a gap of 3.48 eV, against a gap of 3.60 eV without spin–orbit coupling.", "Within 0.3 eV of their bottom, the conduction bands have minima at Γ (one valley) and at Γ (one valley, 0.10 eV higher).", "The sums count the calculated bands' states within 1.2 eV of the band edges, with BoltzTraP2's limit on the Fermi function's argument (fd._FD_XMAX) set to 60. For the second set, our script finds the mean squared velocity at each energy in bins of 0.005 meV, on up to eight randomly shifted k-meshes.", "BoltzTraP2 interpolated the bands from 116 k-points that symmetry leaves distinct, and misses further points near the edges by about 2 meV. The crystal's lattice planes lie up to 11.3 Å apart, so each k-point near a band edge was put on a line of 16 across the zone, at right angles to those planes. As a check, the sums were repeated with lines of half as many, and with a Fourier series that is smoother from one line to the next, each time with other random shifts. That changes the given tables of Seebeck coefficients and conductivities by 4% or less, with a coefficient's size taken as at least 86 μV/K and at most 500.", "The values without an axis are for grains of all orientations side by side. It can conduct under 5% as well along c as it does at best, so the coefficient there is of little use.", "The highest power factor is sought among the dopings of 10¹⁷ to 10²¹ per cm³ that give the coefficient the carriers' own sign, and leave the Fermi level within 0.5 eV of the gap. At 900 K it is still rising at one of those limits. At 300 K its coefficient is under 100 μV/K in size, so the carriers' own conduction of heat would leave a poor thermoelectric.", "The remaining notes are on the crystal's structure and ground state.", "Another structure of this formula, one built by analogy with a form of Sr₅Ta₄O₁₅, in space group P-3c1, lies 88 meV per atom below the crystal."]}, "run_times": {"this_property": ["r²SCAN+SOC single point with band energies, 2 runs (24 atoms, 36 k-points): 31 s (bands at 28 k-points) and 47 s (bands at 38 k-points) on 16 vCPUs (Intel Xeon).", "r²SCAN+SOC single point with band energies (24 atoms, 36 k-points, bands at 84 k-points): 2.4 min on 16 vCPUs (Intel Xeon).", "BoltzTraP2, band interpolation and Boltzmann transport, 3 runs (24 atoms, 18 bands): from 19 s (60 irreducible k-points) to 28 s (116 irreducible k-points) on 4 vCPUs (AMD EPYC), summing to 72 s.", "BoltzTraP2, band interpolation and search for valleys (24 atoms, 18 bands, 38 irreducible k-points): 3 s on 4 vCPUs (AMD EPYC).", "Together these used 65 vCPU-minutes."]}}